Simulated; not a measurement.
{"formula": "ReN2", "space_group": "P2_1/c", "property": "plasma frequency and Fermi velocity", "method": {"name": "r²SCAN", "program": "The DFT code and BoltzTraP2 26.3.1", "known_error": "In our tests on 28 metals, its plasma frequencies missed the measured ones by 13% in the median and were mostly too high, most of all in the magnets Fe and FeSn, at 1.7 and 2.6 times the measured."}, "notes": ["BoltzTraP2 interpolated the bands from 1469 irreducible k-points. The sums over the Fermi surface are at 300 K, without spin–orbit coupling. The plasma frequency is Drude's, unscreened. All electrons are taken to have one mean free path λ, which isn't calculated. Correlations that make electrons heavier are left out."], "caution": "Some of these results are doubtful; see the notes after them.", "structure": {"cell": {"a": 3.622, "b": 6.421, "c": 4.962, "beta": 111.47}, "sites": [["Re", "4e", 0.1459, 0.1602, 0.3006], ["N", "4e", 0.2446, 0.6403, 0.9833], ["N", "4e", 0.3106, 0.0374, 0.9701]], "relaxed_in": "r²SCAN", "starting_structure": "a calculated one from the Open Quantum Materials Database"}, "values": {"plasma_frequency_eV": 0.62, "rms_fermi_velocity_1e5_m_per_s": 1.99, "resistivity_times_mean_free_path_1e-16_ohm_m2": 263, "lowest_plasma_frequency_eV": 0.56, "highest_plasma_frequency_eV": 0.67, "resistivity_times_mean_free_path_along_best_axis_1e-16_ohm_m2": 236, "resistivity_times_mean_free_path_along_worst_axis_1e-16_ohm_m2": 316}, "ground_state": {"method": "r²SCAN", "program": "dft", "energy_above_hull_meV_per_atom": 89, "magnetic_order": "none"}, "notes_on_the_results": {"notes": ["The plasma frequency is 0.67 eV along b, 0.63 at 18° from the normal to the bc plane and 0.56 at 18° from c, with a root mean square of 0.62. On their own k-mesh, these sums have 0.033 states per eV and atom at the Fermi level.", "The resistivity times λ is 236 × 10⁻¹⁶ Ω m² along b, 250 at 17° from the normal to the bc plane and 316 at 17° from c, with a harmonic mean of 263.", "In this method it has few carriers, whose number rests on a slight overlap of the bands, so these figures are only rough.", "The remaining notes are on the crystal's structure and ground state.", "The ground state's bands, in r²SCAN, touch or overlap only slightly, and that functional can close a real gap."]}, "run_times": {"this_property": ["r²SCAN single point with band energies, 5 runs (12 atoms, 450 k-points): from 10 s (bands at 213 k-points) to 19 s (bands at 1,469 k-points) on 16 vCPUs (AMD EPYC), summing to 62 s.", "BoltzTraP2, band interpolation and Boltzmann transport, 3 runs (12 atoms, 3 bands): from 3 s (213 irreducible k-points) to 10 s (1,469 irreducible k-points) on 4 vCPUs (AMD EPYC), summing to 16 s.", "Together these used 18 vCPU-minutes."]}}